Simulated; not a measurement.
{"material": "amorphous SiO₂/largely crystalline HfO₂ with an oxide layer of 75% Th and 25% Mo", "family": "dipole layers between amorphous silica and largely crystalline hafnia", "design": {"dopant": "Mo", "codopant": "Th", "share": 75}, "added_cations_1e14_per_cm2": {"Mo": 1.81, "Th": 5.44}, "method": "Learned potentials made this structure. NEP89 quenched the two films, and PET-MAD relaxed them, and then, with every mass set to 25 u, melted the middle of the stack at 5000 K, held it at 3200 K for 4.5 ps, cooled it to 1400 K in 9 ps and then to 100 K, and relaxed it. r²SCAN at 500 eV (PAW, Γ point, dipole correction) then relaxed it for up to 12 steps, towards 0.12 eV/Å. Atoms tagged 0 stayed where the potentials put them, and those tagged 2 moved as one body. The undoped stacks' and crystalline oxides' values were calculated beforehand in the DFT code, with the same PAW files. A threshold shift is the vacuum step of a blank, which is the same stack with a layer of HfO₂, less this stack's.", "check_against_measurements": "This method missed its check: for six elements, differences between mean shifts were 0.32 V off, where 0.25 was allowed and predicting no change gives 0.44. That supports a large change's direction, and not its size. The other quantities are unchecked. No measured shift was compared for Mo. No measured shift was compared for Th.", "limits": "There is no silicon channel, gate metal or fixed charge, and the layer was put at the interface by hand. The potentials have no explicit long-range electrostatics. PET-MAD's energies favour large dipoles more than r²SCAN's do, so it probably exaggerates differences between layers. The slab's free faces can set its gap. The melt's height is fixed by an assumed volume for each oxide, which the added thickness mostly repeats.", "note": "This is one small glass. Its step scatters from glass to glass by 0.6 to 1.2 V, depending on the layer, so only the mean of many is a prediction. A state's shares are as the DFT code divides it among the atoms, and another division would give other shares.", "zero_of_the_shifts": "The blank only adds HfO₂ to HfO₂, which should shift nothing, yet its vacuum step lies 0.26 ± 0.05 V from that of the stack with no layer, for an unknown cause. So the zero of these shifts is unsure by about that much, and those from the blank were mostly more negative than the measured ones.", "threshold_shift_of_all_cells_V": {"mean": -0.302, "standard_error": 0.068, "cells": 125, "mean_from_the_stack_with_no_layer": -0.033}, "r2SCAN": {"vacuum_step_hafnia_less_silica_eV": -0.682, "slab_gap_eV": 2.967, "highest_filled_state_shares": {"O": 0.95, "Si": 0.0, "Hf": 0.03, "Th": 0.01, "Mo": 0.0}, "lowest_empty_state_shares": {"O": 0.41, "Si": 0.01, "Hf": 0.02, "Th": 0.01, "Mo": 0.55}, "threshold_shift_V": -0.372, "largest_force_left_eV_per_angstrom": 0.318, "dopants": {"Mo": {"effective_coordination_number": 3.96, "oxygen_bond_angstrom": 1.78, "share_of_its_oxygens_on_Si": 0.12, "share_of_its_oxygens_on_Hf": 0.38}, "Th": {"effective_coordination_number": 5.33, "oxygen_bond_angstrom": 2.321, "share_of_its_oxygens_on_Si": 0.23, "share_of_its_oxygens_on_Hf": 0.58}}, "Si_O_Si_bridges": 43, "oxygens_on_one_Si": 10, "O_O_bonds": 0}, "structure_from_the_learned_potentials": {"cell_angstrom": [10.5, 10.5, 30.0], "elements": "O Si O O O Si Si Si Si O O Si O O Si O O Si O O O Si O O O O O Si Si Si O O O O O Si O Si O Si O O O Si Si O O O Si Si O O Si O Si O O O O O O Si O O Si O O O O O O Si Hf O O Hf O Hf O Hf O O Hf O Hf O O O O O Hf Hf Hf O O Hf O O O Hf O Hf O Hf O O O O Hf Hf Hf Hf O Hf O O O Hf O O O O O Hf O Hf O O O O Hf O O O O Hf O O O O O Hf O O O Th O O O Th O O Th O O O Th Mo Th O O O O Th O O Mo O O O", "tags": "00010110100001111010110111100011010001011100000110011110100001100101011122221121112222111111222122112222111122111222211221212211111221112122221111111111111111111111111111", "positions_angstrom": [[9.705, 2.914, 5.295], [5.353, 4.503, 6.706], [2.316, 9.972, 5.819], [5.799, 3.816, 10.699], [0.91, 6.389, 7.635], [1.518, 8.993, 17.056], [5.622, 0.058, 11.696], [0.956, 6.766, 6.036], [1.895, 7.214, 11.779], [6.154, 0.969, 7.901], [7.594, 1.298, 5.733], [10.492, 2.656, 8.445], [0.578, 3.699, 7.349], [8.001, 8.428, 10.2], [4.609, 2.686, 10.875], [1.752, 7.297, 10.141], [1.318, 10.234, 10.737], [9.18, 1.547, 6.071], [5.329, 10.146, 10.149], [6.654, 5.392, 6.326], [0.687, 4.457, 11.526], [3.56, 9.298, 13.686], [1.204, 1.643, 8.823], [2.728, 0.146, 14.149], [4.095, 8.469, 14.985], [5.25, 1.623, 11.921], [8.56, 4.365, 11.848], [7.882, 5.614, 7.332], [3.874, 9.891, 6.356], [2.011, 6.292, 8.821], [8.968, 0.065, 18.158], [6.651, 6.165, 10.142], [5.508, 2.968, 6.188], [2.801, 5.834, 12.005], [10.183, 0.298, 5.722], [0.75, 9.684, 6.285], [4.953, 0.424, 5.653], [8.048, 6.932, 9.626], [9.308, 1.839, 7.67], [2.238, 4.558, 11.127], [9.703, 0.354, 9.959], [3.245, 3.334, 11.435], [0.666, 5.363, 5.213], [6.073, 1.426, 6.335], [3.725, 6.947, 6.518], [9.153, 5.271, 6.487], [5.13, 4.514, 8.326], [2.262, 4.846, 9.51], [9.722, 4.593, 10.798], [10.303, 4.247, 6.028], [4.221, 5.457, 6.061], [9.846, 3.434, 9.674], [0.69, 0.145, 9.24], [1.299, 8.526, 18.631], [6.298, 4.725, 9.442], [3.804, 10.355, 7.92], [10.207, 1.261, 12.595], [2.442, 7.147, 5.582], [4.506, 8.368, 6.281], [0.769, 9.697, 7.918], [0.193, 8.203, 5.819], [8.06, 8.873, 11.747], [0.514, 7.042, 12.551], [7.91, 7.113, 7.982], [4.909, 0.551, 8.87], [2.701, 8.292, 12.733], [7.689, 4.542, 8.553], [4.306, 1.927, 9.489], [3.37, 6.848, 8.115], [4.815, 9.722, 12.782], [9.373, 6.07, 10.071], [10.352, 0.15, 11.481], [0.864, 6.493, 24.349], [0.856, 2.491, 22.781], [0.864, 5.016, 22.965], [4.362, 1.239, 24.361], [9.305, 1.445, 20.692], [2.964, 10.3, 19.367], [2.614, 5.343, 24.781], [0.868, 1.987, 20.704], [8.613, 9.519, 14.951], [2.862, 1.176, 20.911], [6.111, 3.902, 23.255], [6.114, 0.091, 24.787], [0.86, 1.236, 24.36], [7.86, 10.27, 22.966], [1.1, 0.524, 19.247], [7.208, 2.056, 19.072], [2.989, 9.787, 17.199], [2.933, 3.183, 14.561], [4.783, 8.597, 17.067], [4.736, 2.048, 20.749], [7.862, 6.492, 24.351], [4.359, 7.74, 22.773], [0.862, 10.271, 22.959], [7.985, 3.17, 20.552], [2.611, 2.533, 24.735], [7.857, 2.493, 22.775], [4.589, 1.414, 15.9], [0.806, 8.025, 20.539], [6.114, 7.782, 24.728], [7.861, 1.241, 24.359], [4.363, 10.267, 22.972], [2.612, 3.901, 23.259], [10.004, 6.49, 20.544], [4.966, 5.589, 14.304], [1.946, 1.875, 16.729], [0.488, 10.125, 16.573], [6.112, 9.154, 23.257], [9.611, 9.157, 23.245], [6.007, 1.679, 17.475], [7.94, 9.379, 16.854], [4.264, 6.596, 17.032], [4.363, 6.487, 24.356], [2.606, 7.785, 24.726], [9.604, 2.537, 24.737], [7.858, 7.742, 22.766], [0.852, 4.937, 20.138], [2.298, 6.464, 20.491], [9.613, 5.348, 24.779], [4.361, 5.016, 22.966], [6.177, 8.485, 21.159], [9.612, 7.788, 24.716], [4.292, 7.448, 20.662], [4.359, 2.489, 22.776], [2.611, 9.153, 23.251], [5.71, 6.3, 19.872], [6.024, 0.735, 21.164], [2.205, 3.717, 21.038], [5.757, 3.687, 17.303], [7.746, 6.922, 20.607], [9.613, 0.093, 24.777], [6.112, 5.341, 24.779], [7.301, 0.878, 16.149], [8.756, 4.787, 17.136], [0.016, 1.344, 17.611], [2.607, 0.091, 24.78], [7.873, 5.04, 19.695], [7.862, 5.02, 22.964], [0.864, 7.742, 22.762], [6.109, 2.534, 24.73], [9.61, 3.904, 23.26], [6.057, 3.593, 21.152], [9.643, 9.09, 21.132], [6.613, 7.772, 16.638], [9.658, 7.654, 14.181], [0.466, 3.042, 19.015], [1.63, 7.77, 15.994], [9.467, 7.509, 16.723], [3.176, 6.163, 15.132], [7.769, 7.622, 12.704], [7.19, 10.244, 12.002], [6.989, 5.105, 13.271], [7.226, 3.1, 14.051], [8.416, 5.946, 14.669], [9.595, 9.322, 12.129], [8.608, 1.477, 14.356], [10.12, 5.827, 16.834], [7.801, 10.274, 20.155], [2.641, 9.018, 21.065], [0.541, 5.464, 15.367], [9.809, 2.191, 15.984], [6.156, 9.995, 17.822], [6.495, 5.609, 17.763], [0.787, 5.623, 18.164], [4.392, 1.289, 18.842], [2.954, 1.641, 15.325], [7.933, 8.034, 19.074], [9.85, 3.883, 21.188], [4.225, 8.604, 19.062]]}, "structure_after_r2SCAN": {"cell_angstrom": [10.5, 10.5, 30.0], "elements": "O Si O O O Si Si Si Si O O Si O O Si O O Si O O O Si O O O O O Si Si Si O O O O O Si O Si O Si O O O Si Si O O O Si Si O O Si O Si O O O O O O Si O O Si O O O O O O Si Hf O O Hf O Hf O Hf O O Hf O Hf O O O O O Hf Hf Hf O O Hf O O O Hf O Hf O Hf O O O O Hf Hf Hf Hf O Hf O O O Hf O O O O O Hf O Hf O O O O Hf O O O O Hf O O O O O Hf O O O Th O O O Th O O Th O O O Th Mo Th O O O O Th O O Mo O O O", "tags": "00010110100001111010110111100011010001011100000110011110100001100101011122221121112222111111222122112222111122111222211221212211111221112122221111111111111111111111111111", "positions_angstrom": [[9.705, 2.914, 5.295], [5.353, 4.503, 6.706], [2.316, 9.972, 5.819], [5.767, 3.828, 10.689], [0.91, 6.389, 7.635], [1.294, 8.572, 16.78], [5.687, 0.049, 11.675], [0.956, 6.766, 6.036], [2.086, 7.216, 11.677], [6.154, 0.969, 7.901], [7.594, 1.298, 5.733], [10.492, 2.656, 8.445], [0.578, 3.699, 7.349], [8.005, 8.438, 10.175], [4.609, 2.679, 10.861], [1.697, 7.272, 10.096], [1.346, 10.254, 10.72], [9.18, 1.547, 6.071], [5.339, 10.13, 10.142], [6.654, 5.392, 6.326], [0.684, 4.51, 11.517], [3.61, 9.19, 13.456], [1.204, 1.643, 8.823], [2.583, -0.057, 13.796], [3.924, 8.25, 14.721], [5.284, 1.609, 11.874], [8.493, 4.305, 11.758], [7.882, 5.614, 7.332], [3.874, 9.891, 6.356], [2.011, 6.292, 8.821], [8.654, -0.408, 17.814], [6.65, 6.17, 10.135], [5.508, 2.968, 6.188], [2.914, 5.778, 11.864], [10.183, 0.298, 5.722], [0.75, 9.684, 6.285], [4.953, 0.424, 5.653], [8.049, 6.938, 9.622], [9.308, 1.839, 7.67], [2.231, 4.515, 11.06], [9.712, 0.347, 9.954], [3.202, 3.266, 11.392], [0.666, 5.363, 5.213], [6.073, 1.426, 6.335], [3.725, 6.947, 6.518], [9.153, 5.271, 6.487], [5.13, 4.514, 8.326], [2.247, 4.816, 9.454], [9.7, 4.592, 10.791], [10.303, 4.247, 6.028], [4.221, 5.457, 6.061], [9.87, 3.441, 9.67], [0.699, 0.147, 9.237], [1.053, 8.045, 18.317], [6.297, 4.726, 9.446], [3.804, 10.355, 7.92], [10.166, 1.192, 12.607], [2.442, 7.147, 5.582], [4.506, 8.368, 6.281], [0.769, 9.697, 7.918], [0.193, 8.203, 5.819], [8.113, 8.84, 11.733], [0.909, 7.098, 12.737], [7.91, 7.113, 7.982], [4.909, 0.551, 8.87], [3.072, 8.366, 12.181], [7.689, 4.542, 8.553], [4.307, 1.924, 9.474], [3.37, 6.848, 8.115], [4.991, 9.772, 12.874], [9.374, 6.084, 10.088], [10.377, 0.123, 11.47], [0.551, 5.959, 24.046], [0.542, 1.956, 22.478], [0.55, 4.482, 22.662], [4.049, 0.705, 24.059], [8.99, 0.91, 20.368], [2.685, 9.817, 19.11], [2.3, 4.808, 24.478], [0.551, 1.467, 20.417], [8.438, 9.452, 14.664], [2.548, 0.652, 20.654], [5.798, 3.368, 22.952], [5.801, -0.444, 24.485], [0.547, 0.701, 24.058], [7.547, 9.735, 22.664], [0.815, 0.012, 18.946], [6.936, 1.579, 18.751], [2.728, 9.391, 16.958], [2.7, 3.076, 14.338], [4.504, 8.208, 16.758], [4.386, 1.6, 20.453], [7.549, 5.957, 24.049], [4.045, 7.205, 22.471], [0.549, 9.737, 22.657], [7.671, 2.674, 20.238], [2.297, 1.998, 24.433], [7.544, 1.958, 22.473], [4.256, 1.179, 15.615], [0.507, 7.508, 20.224], [5.801, 7.248, 24.426], [7.548, 0.706, 24.057], [4.05, 9.733, 22.67], [2.299, 3.366, 22.957], [9.698, 5.967, 20.31], [4.886, 5.354, 14.092], [1.604, 1.478, 16.325], [0.236, 9.649, 16.21], [5.798, 8.62, 22.954], [9.298, 8.622, 22.943], [5.646, 1.345, 17.245], [7.54, 9.175, 16.438], [4.018, 6.22, 16.72], [4.049, 5.952, 24.054], [2.292, 7.25, 24.424], [9.291, 2.002, 24.435], [7.544, 7.208, 22.464], [0.519, 4.425, 19.818], [1.959, 5.962, 20.139], [9.3, 4.813, 24.476], [4.048, 4.481, 22.663], [5.879, 8.01, 20.872], [9.299, 7.253, 24.414], [4.002, 6.962, 20.356], [4.045, 1.954, 22.473], [2.297, 8.619, 22.949], [5.369, 5.774, 19.616], [5.675, 0.254, 20.779], [1.896, 3.191, 20.725], [5.382, 3.313, 17.162], [7.514, 6.385, 20.356], [9.3, -0.442, 24.474], [5.799, 4.806, 24.477], [6.892, 0.61, 15.816], [8.276, 4.49, 16.636], [-0.276, 0.873, 17.351], [2.294, -0.444, 24.477], [7.58, 4.54, 19.399], [7.548, 4.485, 22.661], [0.551, 7.207, 22.46], [5.796, 1.999, 24.428], [9.297, 3.37, 22.958], [5.752, 3.092, 20.862], [9.29, 8.528, 20.818], [6.365, 7.469, 16.25], [9.902, 7.808, 14.218], [0.173, 2.505, 18.706], [1.452, 7.445, 15.621], [9.37, 7.177, 16.512], [2.95, 5.676, 14.814], [7.805, 7.585, 12.653], [7.278, 10.259, 11.941], [7.046, 5.241, 13.243], [7.163, 3.247, 14.035], [8.812, 5.887, 14.431], [9.681, 9.228, 12.049], [8.284, 1.409, 14.141], [9.774, 5.406, 16.398], [7.483, 9.748, 19.853], [2.314, 8.497, 20.776], [0.58, 4.931, 15.258], [9.477, 1.859, 15.849], [5.814, 9.648, 17.514], [6.191, 5.266, 17.492], [0.21, 5.114, 17.898], [4.03, 0.893, 18.543], [2.674, 1.448, 14.968], [7.562, 7.462, 18.806], [9.556, 3.339, 20.879], [3.976, 8.159, 18.788]]}, "run_times": ["melt and quench of 2 cells with the learned potential PET-MAD, 64 runs (170 atoms): 2,316 to 6,025 s each on 4 vCPUs (AMD EPYC, Intel Xeon).", "r²SCAN relaxation, 127 runs (170 atoms): 137 to 1,621 s each on 16 vCPUs (AMD EPYC, Intel Xeon).", "HSE06 single point, 4 runs (170 atoms): 528 to 2,302 s each on 16 vCPUs (AMD EPYC, Intel Xeon)."]}